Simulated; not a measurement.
{"formula": "RbVCl6", "space_group": "C2/m", "property": "band gap", "method": {"name": "HSE06, without phonons or spin–orbit coupling, but for the values that name the coupling", "program": "dft", "known_error": "We have no test on such crystals, and in our tests on other compounds of early transition metals HSE06 was usually wider than the measured gap, mostly an edge of absorption, by 0.4 to 1.0 eV."}, "notes": ["HSE06's band edges were sought on its k-mesh, at points where the ground state's bands lie at or near their edges, and where its own levels pointed to a narrower gap. So a place that symmetry doesn't fix is usually taken from those bands, and is only rough.", "Coordinates of k are in the reciprocal axes of the conventional cell."], "structure": {"cell": {"a": 9.696, "b": 6.893, "c": 8.059, "beta": 124.59}, "sites": [["Rb", "2a", 0, 0, 0], ["V", "2d", 0, 0.5, 0.5], ["Cl", "4i", 0.2772, 0, 0.5144], ["Cl", "8j", 0.122, 0.266, 0.7425]], "relaxed_in": "r²SCAN+rVV10", "starting_structure": "a calculated one from the Alexandria database"}, "values": {"band_gap_eV": 1.76, "gap_type": "indirect", "valence_top_at": "near k = (0.04, 0, 0.35)", "conduction_bottom_at": "zone-boundary point k = (1, 0, 0)", "least_direct_gap_eV": 1.8, "least_direct_gap_at": "near k = (0.02, 0, 0.42)", "band_gap_with_spin_orbit_eV": 1.75}, "ground_state": {"method": "r²SCAN+rVV10", "program": "dft", "energy_above_hull_meV_per_atom": 51, "band_gap_eV": 0.93, "magnetic_order": "none"}, "notes_on_the_results": {"notes": ["The gap with spin–orbit coupling is HSE06's, less the 0.01 eV that the coupling takes from the gap in r²SCAN on this structure."]}, "run_times": {"this_property": ["HSE06 single point with band energies (8 atoms, 64 k-points, bands at 4 k-points): 23 s on 16 vCPUs (Intel Xeon).", "r²SCAN single point, 2 runs (8 atoms): 8 s (45 k-points) and 12 s (189 k-points) on 4 vCPUs (Intel Xeon).", "r²SCAN single point with band energies (8 atoms, 120 k-points, bands at 152 k-points): 7 s on 16 vCPUs (Intel Xeon).", "r²SCAN single point with band energies, 2 runs (8 atoms, 120 k-points): 13 s (bands at 27 k-points) and 13 s (bands at 15 k-points) on 4 vCPUs (Intel Xeon).", "r²SCAN+SOC single point with band energies (8 atoms, 64 k-points, with a search for the band edges over many further k-points): 11 s on 16 vCPUs (Intel Xeon).", "Together these used 14 vCPU-minutes.", "Of these, the runs added for a study of the band edges with spin–orbit coupling (methods run: r²SCAN, r²SCAN+SOC) used 7.9 vCPU-minutes.", "A calculation may also rest on runs that weren't added for it."]}}